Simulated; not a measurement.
{"formula": "Ca3Pt3Ga8", "space_group": "C2/m", "property": "optical response and colour of a metal", "method": {"name": "r²SCAN", "program": "dft", "known_error": "In our tests on 21 metals, its reflectance near 633 nm missed the measured one by 4 percentage points in the median, but by 19 to 28 in copper, TiN and AuAl₂, and in an earlier test by 38 in VN."}, "notes": ["The spectrum is that of independent particles, without local fields or spin–orbit coupling. The free electrons' damping isn't calculated, but taken as 0.1 eV. The transitions between bands are smeared by 0.1 eV, and their lifetimes, which would smooth peaks and dips, are left out.", "A reflectance is a flat surface's at normal incidence, and the colour is that of its mirror reflection in daylight. They and ε are means over polarisations. The film is free-standing and has that mean ε, and the sunlight is AM1.5G. The sphere is far smaller than the wavelength, and a value for a range is a mean over photon energy.", "The lowest plasmon is taken as the first energy at which ε₁ rises through zero with an ε₂ under 2, or under 5 if that zero is sharp. The strongest peak of energy loss can lie far higher. Over 8 eV ε₁ often grazes zero, so the plasmon can be many eV wide, and another zero could have counted. Its energy hasn't been tested against measurement."], "values": {"unscreened_plasma_energy_of_free_electrons_eV": 3.71, "least_unscreened_plasma_energy_over_polarisations_eV": 2.58, "polarisation_of_plasmon_and_onset": "in the direction in which the crystal conducts best", "lowest_plasmon_eV": 14.17, "interband_onset_eV": null, "reflectance_percent": {"450 nm": 56, "550 nm": 60, "633 nm": 59, "650 nm": 59}, "permittivity_at_633_nm": {"ε1": -3.3, "ε2": 23}, "interband_ε2": {"0.5 eV": 70, "0.75 eV": 56, "1 eV": 44, "1.25 eV": 40, "1.5 eV": 31, "2 eV": 23, "3 eV": 12, "5 eV": 6.9}, "plasmonic_quality_−ε1/ε2_at_633_nm": 0.14, "colour_CIELAB": {"L*": 82, "a*": -2, "b*": 4, "C*": 5}, "sunlight_absorbed_by_an_opaque_piece_percent": 37, "daylight_through_a_10_nm_film_percent": 21, "width_of_hyperbolic_range_eV": 0.0, "absorption_of_a_small_sphere_in_water_um2_per_um3": {"400 to 700 nm": 16, "700 to 1350 nm": 4.2}, "mean_interband_ε2_from_800_to_2500_nm": 47}, "structure": {"cell": {"a": 15.658, "b": 4.361, "c": 9.091, "beta": 124.13}, "sites": [["Ca", "2a", 0, 0, 0], ["Ca", "4i", 0.2891, 0, 0.2964], ["Pt", "2c", 0, 0, 0.5], ["Pt", "4i", 0.3474, 0, 0.9974], ["Ga", "4i", 0.1383, 0, 0.4246], ["Ga", "4i", 0.148, 0, 0.8582], ["Ga", "4i", 0.3448, 0, 0.7169], ["Ga", "4i", 0.4964, 0, 0.325]], "relaxed_in": "r²SCAN", "starting_structure": "a calculated one from the Alexandria database"}, "ground_state": {"method": "r²SCAN", "program": "dft", "energy_above_hull_meV_per_atom": 29, "magnetic_order": "none"}, "notes_on_the_results": {"notes": ["The free electrons' plasma energy is 3.71 eV (4.9 along b, 3.3 nearly perpendicular to the ab plane and 2.6 at 8° from a). The plasmon is given for light polarised in the direction in which the crystal conducts best. With the transitions between bands, the lowest plasmon lies at 14.17 eV, where that polarisation's ε₁ rises through zero and ε₂, with the free electrons' part, is 0.69.", "For light polarised in the direction in which the crystal conducts best, the ε₂ of the transitions between bands is already over 1 at 0.3 eV, the lowest energy that is looked at, so no onset is given. A clear window, in which it stays under 1 just above the plasmon, is looked for only where the plasmon lies under 5 eV.", "At 633 nm, by axis, ε is −7.7 + 20i along b, −5.0 + 23i at 46° from c and 2.9 + 27i at 11° from a. Depending on the polarisation, the reflectance runs from 58 to 62%, a contrast of 4 points.", "The absorption of a small sphere of it in water has no strong, clear peak between 0.5 and 5 eV, but rises to 76 μm² per μm³ by 5 eV. The sphere's plasmon needs ε₁ near −3.5 and a small ε₂.", "From 0.3 eV, the lowest energy that is looked at, to 1.37 eV, ε₁ is negative for one polarisation and positive for another, and that is the widest of several such stretches. But to count as hyperbolic it has to be larger in size than ε₂ in both, and no such range is 0.05 eV wide. Within that stretch it comes nearest at 0.80 eV, where ε is −28 + 63i along b and 22 + 49i at 5° from a."]}, "run_times": {"this_property": ["r²SCAN single point with independent-particle optics (14 atoms, 240 k-points, 120-point k-mesh for the optics, 201 bands, k·p interpolation between the k-points): 86 s on 16 vCPUs (Intel Xeon)."]}}